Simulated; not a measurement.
{"formula": "SmPdSb2", "space_group": "P4/nmm", "property": "Bader charges", "method": {"name": "r²SCAN, with Bader's analysis of the density", "program": "our DFT code", "known_error": "In our tests on ten compounds of lanthanides with 4f in the core, our DFT code's charge on the lanthanide was 0.03 to 0.08 e higher than VASP's, and no other element's differed by more."}, "notes": ["Sites are numbered by element in the order of the structure's list, and are given only where an element's atoms differ by 0.05 e or more.", "A Bader charge is not an oxidation state: in a salt it's usually smaller, and in an alloy it also counts how the atoms share the space.", "Our own script averages the atoms' charges, and gives any maximum of the density on a bond between two like atoms of a non-metal or metalloid to those atoms.", "Electrons between the atoms, as in an electride, count as an atom's unless the density has a maximum there.", "The values leave out spin–orbit coupling.", "The remaining notes are on the crystal's structure and ground state.", "Sm is calculated as trivalent, with its 4f electrons held in the core, so their moment and levels are left out. Its PAW file is pslibrary's, regenerated with an added f projector that was set by agreement with VASP.", "The ground state's values with spin–orbit coupling are our DFT code's without it, plus the changes that VASP finds in r²SCAN, since our DFT code can't add it with our PAW files that hold 4f electrons in the core."], "values": {"mean_charges_e": {"Sm": 1.57, "Pd": -0.61, "Sb": -0.48}, "charges_of_unlike_sites_e": {"Sb1": -0.6, "Sb2": -0.36}, "mean_basin_volumes_Å3": {"Sm": 19.3, "Pd": 19.4, "Sb": 29.1}}, "structure": {"origin_choice": 2, "cell": {"a": 4.451, "c": 9.792}, "sites": [["Sm", "2c", 0.25, 0.25, 0.2491], ["Pd", "2a", 0.75, 0.25, 0], ["Sb", "2b", 0.75, 0.25, 0.5], ["Sb", "2c", 0.25, 0.25, 0.8458]], "relaxed_in": "r²SCAN", "starting_structure": "a calculated one from the Materials Project"}, "ground_state": {"method": "r²SCAN", "program": "our DFT code", "energy_above_hull_meV_per_atom": 37, "magnetic_order_without_4f_moments": "none"}, "run_times": {"this_property": ["Our DFT code, r²SCAN single point with Bader charges (8 atoms, 486 k-points): 35 s on 4 vCPUs (AMD EPYC)."]}}